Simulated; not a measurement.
{"formula": "Ga2GeO5", "space_group": "Cmcm", "property": "point defect", "of": {"defect": "N on O's site", "site": ["O", "4c", 0, 0.2566, 0.25]}, "method": {"name": "r²SCAN supercell at one k-point, searched from several starting structures in PBEsol, relaxed in VASP, given its energies by single points in our DFT code, corrected for its size, and set against HSE06's band edges", "program": "VASP 6.6.1 for the supercells' structures, with our DFT code for their energies, our DFT code for the band edges and the permittivity, and pydefect 0.10.1 for the correction", "known_error": "Twenty-four acceptors' levels were 0.26 eV from measured ones on average, and mostly too deep; formation energies were 0.5 eV off for Schottky and Frenkel pairs, nearly all in halides, and a like calculation of neutral oxygen vacancies was 0.8 eV off. All those tests but the oxygen vacancies' had VASP's energies for the supercells, and not our DFT code's. The cells weren't relaxed again in our DFT code, which would usually change the energies only slightly. A capture's relaxation and emission peak are more sensitive to that."}, "notes": ["No charge more positive than +3 was calculated, though it may reach one, so a level may be missing, and the formation energy too high. Only the nearest neighbours are listed, so longer bonds may be left out. HSE06 often makes so wide a gap too narrow, by a few tenths of an eV or, in the widest, by over 2 eV, so levels may lie further from one edge or both than is given, and one just inside the true gap may be missed. The edges' error also passes into the formation energies of charged states, and of those with a shallow or localised carrier.", "The remaining notes are on the crystal's structure and ground state.", "The gap in r²SCAN is typically 20 to 30% too narrow, by our tests."], "caution": "Some of these results are doubtful; see the notes after them.", "structure": {"cell": {"a": 3.65, "b": 9.767, "c": 9.594}, "sites": [["Ga", "8f", 0, 0.133, 0.0678], ["Ge", "4c", 0, 0.8149, 0.25], ["O", "4c", 0, 0.2566, 0.25], ["O", "8f", 0, 0.0549, 0.6157], ["O", "8f", 0, 0.3112, 0.589]], "relaxed_in": "r²SCAN", "starting_structure": "a calculated one from the Alexandria database"}, "values": {"host_band_gap_eV": 4.55, "stable_charges": null, "transition_levels": [{"charges": "+3/-1", "above_valence_band_eV": null, "below_conduction_band_eV": null}], "formation_energy_with_fermi_level_at_valence_band_top_eV": {"+3": null, "+2": null, "+1": null, "0": 3.22, "-1": 4.85}, "formation_energy_with_fermi_level_in_mid_gap_eV": 2.58, "growth_for_these_energies": {"favours_the_defect": "most", "chemical_potentials_from_elements_at_0_K_eV": {"N": -1.03, "O": -2.73}, "in_equilibrium_with": ["the phases into which the crystal would decompose, in its place", "elemental Ge", "N₂ gas at 1000 K and 1 bar", "solid GeO₂ from the Materials Project"]}, "capture_of_a_carrier": {"charge_before": 0, "captures": "electron", "zero_phonon_line_eV": 2.91, "relaxation_energy_eV": 1.26, "mean_phonon_energy_meV": 65, "huang_rhys_factor": null, "classical_barrier_to_nonradiative_capture_eV": null, "emission_peak_if_radiative_eV": 1.65, "emission_width_at_300_K_eV": 0.73}}, "ground_state": {"method": "r²SCAN", "program": "our DFT code", "energy_above_hull_meV_per_atom": 56, "magnetic_order": "none"}, "notes_on_the_results": {"notes": ["Charges from +3 to −1 were calculated, in a supercell of 80 atoms whose images lie 9.6 Å apart. There, at one mean-value k-point, away from Γ, VASP relaxed 20 defect structures with PBEsol, and then, with r²SCAN, the best at each charge that the defect held. A relaxation stops, often at its first step in the second functional, once it is predicted to gain under 4 meV more in the first or 8 meV in the second, and that gain is counted. One that runs out of steps may have up to 50 meV left. The size correction (after Kumagai and Oba) uses a static permittivity of 10 to 36 by axis. Of three sites it is on the one that is lowest at a charge of −1, by 0.32 and 1.02 eV in PBEsol. Its other charges were started only there, and on another site its levels may differ.", "Aligned by the mean electrostatic potential, HSE06's valence-band top lies 0.78 eV below r²SCAN's, and its conduction-band bottom 0.33 eV above r²SCAN's, whose gap is 3.44 eV with the supercell's settings. Unless it is said below, a deep level stays put while those edges move, so its depth changes by that edge's shift.", "The formation energies and levels are from single points in our DFT code with r²SCAN, at the same k-point, on the structures that VASP relaxed: the perfect cell's and the defect's at charges of +3, +2, +1, 0 and −1. The elements' energies are our DFT code's too, as the chemical potentials are. The structures, the spins, the orbitals that decide which states count and the relaxation that follows a capture are VASP's. So are r²SCAN's own gap and band edges above.", "At a charge of −1, it has 2 Ge at 1.89 Å and 2 Ga at 2.00 Å, where O had 2 Ge at 1.91 Å and 2 Ga at 2.12 Å. At a charge of +3, it has 2 O at 1.45 Å and 1 Ge at 1.86 Å, where O had 2 Ge at 1.91 Å and 2 Ga at 2.12 Å (of which 2 Ga are now 2.40 to 2.45 Å away and 1 Ge is now 3.37 Å away), and lies 1.3 Å off the site.", "These energies put the crystal 56 meV per atom above its competing phases of other formulas, so it is taken as level with them, which narrows the chemical potentials' range or fixes them.", "At a charge of 0 the defect can capture an electron from the conduction-band bottom, which frees 2.91 eV. The atoms then move, by 1.9 amu^½ Å in mass-weighted distance, and give 1.26 eV to phonons, so the emission peaks at 1.65 eV. Of that relaxation, 0.45 eV is the correction for the cell's size, mostly for the ions' polarisation beyond it. The motion and its forces are only those within the cell. By the forces that set off that motion, the phonons' mean energy is 65 meV. That makes the band 0.67 eV wide at half its height in the cold, and 0.73 eV at 300 K. The classical barrier to capture and the Huang–Rhys factor are too sensitive to the small forces that were left on the initial structure to be given. Any error in HSE06's gap passes into these energies. This capture is at the level (0/−1), 1.64 eV above the valence-band top and 2.91 eV below the conduction-band bottom. That isn't among the levels above, since the state at a charge of 0 didn't come out stable. In that state, with one unpaired electron and 55% of the atoms' spin on one N, it has 2 Ge at 1.93 Å and 2 Ga at 2.14 Å, where O had 2 Ge at 1.91 Å and 2 Ga at 2.12 Å. Stiff modes rule the phonons' mean energy, so a Huang–Rhys factor made from it would be a lower bound. In our tests in GaN, this method's emission peaks were 0.15 to 0.9 eV too low.", "N₂ and O₂ are taken as no richer than at 1000 K and 1 bar, and all else is at 0 K. With the Fermi level near enough to the valence-band top its energy is below zero, so it would form until it had pushed the Fermi level back. No growth is in equilibrium with so unstable a crystal. Its own atoms' chemical potentials are on average 0.06 eV higher than those that are used, and one element's may be many times that, which would shift the formation energies, but not the levels.", "With two or more holes, this defect may have a lower structure than the search found, since the atoms around it can then bond or move in more ways than were tried. So the values that this is likeliest to change aren't given, and the others are for the structures that were found."]}, "run_times": {"this_property": ["Our DFT code, r²SCAN single point (16 atoms, 81 k-points): 7 s on 4 vCPUs (AMD EPYC).", "Our DFT code, HSE06 single point with band energies (16 atoms, 30 k-points, bands at 3 k-points): 43 s on 16 vCPUs (AMD EPYC).", "Our DFT code, r²SCAN single point with band energies (16 atoms, 108 k-points, bands at 4 k-points): 9 s on 4 vCPUs (AMD EPYC).", "Our DFT code, r²SCAN DFPT Γ-point phonons, permittivity and Born charges with their ground state (16 atoms, 81 k-points, further k-points of its own for the field's response): 37 s on 16 vCPUs (AMD EPYC).", "pydefect, finite-size charge corrections, 24 runs: 2 to 4 s each on 4 vCPUs, summing to 78 s.", "Our DFT code, r²SCAN single point, 6 runs (80 atoms, 1 k-point): from 25 s (charged cell) to 1.9 min (spin-polarised) on 4 vCPUs (Intel Xeon), summing to 6.0 min.", "Its runs, timed or not, include those on the perfect crystal, and any on an element, but not those behind its hull of competing phases."]}}